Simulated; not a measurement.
{"formula": "K2HfWO6", "space_group": "Fm-3m", "property": "effective masses", "method": {"name": "r²SCAN without spin–orbit coupling or phonons, as the bare bands' conductivity masses, averaged over each edge's carriers at 300 K", "program": "The DFT code and BoltzTraP2 26.3.1", "known_error": "In our tests against HSE06 with spin–orbit coupling, r²SCAN's mean masses were 8% off for the electrons of 12 semiconductors and 13% off for the holes of nine, which were mostly too light."}, "notes": ["The distance to the next band is the least at one k-point, among the states within 0.1 eV of the edge.", "Spin–orbit coupling on its heavy atoms can change the masses markedly.", "The remaining notes are on the crystal's structure and ground state.", "The gap in r²SCAN is typically 20 to 30% too narrow, by our tests.", "With spin–orbit coupling a gap in r²SCAN is usually too narrow, so it needn't be nearer the real one than the gap without."], "structure": {"cell": {"a": 8.026}, "sites": [["K", "8c", 0.25, 0.25, 0.25], ["Hf", "4a", 0, 0, 0], ["W", "4b", 0.5, 0.5, 0.5], ["O", "24e", 0.2601, 0, 0]], "relaxed_in": "r²SCAN", "starting_structure": "a calculated one from the Alexandria database"}, "values": {"electron_mass_mₑ": 0.54, "electron_density_of_states_mass_mₑ": 3.6, "effective_density_of_conduction_states_at_300_K_per_cm3": 1.7e+20, "conduction_bottom_at": "Γ", "distance_to_the_next_conduction_band_eV": 0.0, "hole_mass_mₑ": 2.2, "hole_density_of_states_mass_mₑ": 8.0, "effective_density_of_valence_states_at_300_K_per_cm3": 5.7e+20, "valence_top_at": "Γ", "distance_to_the_next_valence_band_eV": 0.0}, "ground_state": {"method": "r²SCAN", "program": "dft", "energy_above_hull_meV_per_atom": 12, "magnetic_order": "none"}, "notes_on_the_results": {"notes": ["Three bands meet at the conduction bottom, to within 5 meV.", "Three bands meet at the valence top, to within 5 meV."]}, "run_times": {"this_property": ["r²SCAN single point with band energies, 3 runs (10 atoms, 4×4×4 k-mesh): from 6 s (bands at 1 k-point) to 18 s (bands at 117 k-points) on 4 vCPUs (Intel Xeon), summing to 33 s.", "r²SCAN single point with band energies, 4 runs (10 atoms, 4×4×4 k-mesh): from 9 s (bands at 320 k-points) to 14 s (bands at 241 k-points) on 16 vCPUs, summing to 46 s.", "BoltzTraP2, band interpolation and Boltzmann transport (10 atoms, 6 bands, 604 irreducible k-points): 18 s on 4 vCPUs (Intel Xeon).", "Together these used 16 vCPU-minutes."]}}